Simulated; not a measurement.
{"property": "core-level binding energies and their shifts (XPS)", "surface": "hydroxylated α-Al₂O₃(0001), with 15.3 bridging OH per nm²", "species": "MeOH (methanol), adsorbed whole. No atom of it is within bonding distance of the surface. It donates 1 hydrogen bond and accepts 2 hydrogen bonds.", "structure_from": "r²SCAN+rVV10 in our DFT code relaxed it, after a search with a learned potential. It's the lowest structure found in which the adsorbate stays whole, and its reactions, which may lead lower, weren't searched for. In that functional it lies at -0.73 eV from the clean slab and the free adsorbate.", "series": ["Core levels after adsorption of water and the alcohols, ROH, on hydroxylated α-Al₂O₃(0001), with 15.3 bridging OH per nm², changing the group R", "Core levels after adsorption of MeOH on hydroxylated crystalline oxides, changing the oxide", "Core levels after adsorption of MeOH on hydroxylated Al₂O₃, changing its form and face", "Core levels after adsorption of MeOH on the metals, nitrides and oxides that meet in selective deposition, changing the surface", "Core levels after adsorption of MeOH on α-Al₂O₃(0001), changing how the surface is ended"], "slab": "The slab was cut from the bulk crystal, with 4 Al–O₃–Al layers, of which the lowest is held. Each outer Al was replaced by three H. Its back is bare and relaxed. Here its cell has 49 Al, 85 O, 25 H and C in all, on 1.37 nm², which makes 0.73 of the added species per nm².", "definition": "A binding energy is the energy that takes one electron out of that atom's core shell, with the other electrons relaxed and the nuclei held, as in the main line of an X-ray photoelectron spectrum (XPS). It counts from the clean face's vacuum level, with the substrate's own lines held where they are on the clean face, as spectra are aligned in practice. A measured spectrum counts from the sample's Fermi level, and so lies several eV lower, so it's the distances between the lines here, the substrate's included, that compare with one. A shift is this line less the other, so that a positive one is a higher binding energy. Its initial-state part is the change in the depth of the shell's Kohn–Sham level without a hole, and its final-state part is the rest, which is negative where the hole is better screened. Satellites, multiplets and vibrations are left out.", "method": "Plane-wave PAW DFT in VASP 6.6.1, in r²SCAN, HSE06 and PBEsol, all on that one structure, with a cutoff of 450 eV, real-space projectors, Gaussian smearing of 0.05 eV, the Γ point, and the Coulomb kernel cut off across the vacuum. The PAW files are Al_GW, O, H and C. Each energy is the difference of two self-consistent total energies, with and without the hole (ΔSCF). The hole is spherical and has no spin, and the rest of the core is frozen. The runs have no spin. The electron leaves the slab. Our own classical correction turns the thin slab, with a hole in every cell, into a thick solid with one hole. It treats the hole as a charge in a layered dielectric (after Komsa and Pasquarello, Phys. Rev. Lett. 110, 095505, 2013), whose permittivity is the slab's own answer to a field in r²SCAN. With a hole the bands' fillings are held, with few or no empty bands, so VASP's warnings of too few bands and of their order are expected. The energy is minimised until a step gains under 3 meV, or for at most 16 steps (twice, if those still gain over 30), in PBEsol from the ground state's orbitals, and then in each other functional from the last one's. That aims at the state which grows out of the ground state, though where the hole pulls an empty level down, electrons can drift into it. Charges are Bader's, from critic2, and count the hole's own. They're only a rough guide to a shift, since a hole makes its atom's basin swell, and the border between two atoms of one element moves easily. So a species' gain of Bader electrons overstates what the hole draws from the slab, most of all where its atom is bonded to the surface. A bond here is a distance within about 0.4 Å of the sum of two covalent radii.", "scale": "The calculation gives only differences, so each functional is made to match one measured line of each element, which no shift depends on: O 1s at 539.9 eV in H2O gas (as given by Ozaki et al., 2016); C 1s at 290.84 eV in CH4 gas (as given by Wang and Chong, 2025); Al 2p3/2 at 72.7 eV from the Fermi level in aluminium (as given by Preobrajenski et al., 2021), with HSE06 made to match r²SCAN on AlCl3 gas instead. ", "known_errors": "Our lab check was on OH, water and small molecules on oxides, half of them on TiO₂. r²SCAN missed 14 measured shifts between two lines of one element in one sample by 0.30 eV on average, or 11% of their mean size (HSE06 by 0.31 eV and PBEsol by 0.29 eV), and by 1.1 at most, and had the right sign in 14 of the 14 of 0.2 eV or more. It missed 4 distances between lines of unlike elements by 0.34 eV on average, or 0.16% (HSE06 by 0.26 eV and PBEsol by 0.53 eV), and by 0.5 at most. That met our own marks. The scale of Al is set in a metallic crystal, and carries over to other materials less well. On such scales r²SCAN's binding energies of gases were off from measurements by -0.1 to +0.1 eV for Sn, -1.2 to -0.3 eV for Ti, -1.1 to -0.3 eV for Cr, +0.3 to +0.4 eV for Fe and +0.2 to +0.9 eV for Co (at most 0.3%), and no other element was tested. A distance between such a line and another element's has that error too, and shifts between like compounds should be surer. On the molecules by which we chose the PAW files, r²SCAN's shifts differed on average from those of all-electron PySCF, whose whole core relaxes, by 0.03 eV for O (2%; 8 molecules; 0.05 eV in the final-state part alone), 0.05 eV for C (1%; 10 molecules; 0.03 eV in the final-state part alone) and 0.15 eV for Al (6%; 6 molecules; 0.09 eV in the final-state part alone). In tests on a few insulators and semiconductors, a line moved by 0.03 eV on average and 0.16 at most with the holes twice as far apart, at the same coverage (21 holes, in PBEsol); by 0.03 eV on average and 0.10 at most with a thicker slab (9 holes, in PBEsol); by 0.01 eV on average and 0.08 at most with a finer k-mesh (15 holes, in PBEsol); by 0.03 eV on average and 0.13 at most with a cutoff of 600 eV and exact projectors (9 holes, in r²SCAN). Between our thin slabs of one compound, the distance of the substrate's own lines from each other varies by up to about 0.4 eV (0.7 in SrTiO₃). No shift of a surface species from a free molecule was checked against measurements, and such a one also has the error of the face's vacuum level. The lines are for this coverage, and include the field of the species in the other cells. In three PBEsol tests outside metals, a quarter of the coverage moved a line by 0.14 to 0.37 eV, or 14 to 27% of the species' change to the vacuum level. A line also depends on its structure: bonds 0.02 Å shorter moved one molecule's Hf 4f by 0.22 eV.", "substrate": {"about": "Its own lines are of a hole on one atom near the clean slab's middle, which is only 4 Å under its outermost atoms, moved by their initial-state shifts to the mean of that element's atoms there.", "binding_energy_eV": {"Al 2p3/2": {"r²SCAN": 77.52, "HSE06": 77.42, "PBEsol": 77.28}, "O 1s": {"r²SCAN": 534.24, "HSE06": 534.16, "PBEsol": 534.34}}, "standard_deviation_of_those_atoms'_levels_in_r²SCAN_eV": {"Al": 0.13, "O": 0.04}, "electronic_permittivity_in_the_slab's_middle_in_r²SCAN": 3.1, "change_of_the_vacuum_level_from_the_clean_face's_in_r²SCAN_eV": 0.16}, "lines": [{"line": "O 1s", "atom": "O1", "which_is": "O in MeOH (which has no bond to the surface), bonded to H and C", "atoms_like_it_with_itself": 1, "bond_lengths_ang": {"H": [0.99], "C": [1.42]}, "hydrogen_bonds": ["accepted from O, 2.19 Å from the H", "accepted from O, 1.93 Å from the H", "donated to O, 1.65 Å from the H"], "height_over_the_clean_face's_outermost_heavy_atom_ang": 2.3, "binding_energy_eV": {"r²SCAN": 536.86, "HSE06": 536.84, "PBEsol": 536.9}, "shifts": [{"from": "the substrate's own line", "eV": {"r²SCAN": 2.62, "HSE06": 2.68, "PBEsol": 2.56}, "initial-state_part_in_r²SCAN_eV": 1.56, "final-state_part_in_r²SCAN_eV": 1.06}, {"from": "free MeOH's O bonded to H and C", "eV": {"r²SCAN": -2.25, "HSE06": -2.26, "PBEsol": -2.28}, "initial-state_part_in_r²SCAN_eV": -0.67, "final-state_part_in_r²SCAN_eV": -1.58}], "in_r²SCAN": {"bader_charge_without_and_with_the_hole_e": [-1.25, -0.73], "species'_gain_of_bader_electrons_with_the_hole": 0.13, "correction_for_the_hole's_images_already_included_eV": 2.51}}, {"line": "C 1s", "atom": "C2", "which_is": "C in MeOH (which has no bond to the surface), bonded to 3 H and O", "atoms_like_it_with_itself": 1, "bond_lengths_ang": {"H": [1.09, 1.1, 1.1], "O": [1.42]}, "height_over_the_clean_face's_outermost_heavy_atom_ang": 3.1, "binding_energy_eV": {"r²SCAN": 291.06, "HSE06": 291.08, "PBEsol": 290.99}, "shifts": [{"from": "free MeOH's C bonded to 3 H and O", "eV": {"r²SCAN": -1.44, "HSE06": -1.44, "PBEsol": -1.49}, "initial-state_part_in_r²SCAN_eV": -0.36, "final-state_part_in_r²SCAN_eV": -1.08}], "in_r²SCAN": {"bader_charge_without_and_with_the_hole_e": [0.57, -0.55], "species'_gain_of_bader_electrons_with_the_hole": 0.08, "correction_for_the_hole's_images_already_included_eV": 2.63}}], "agreement_of_the_functionals": {"shifts_whose_sign_they_agree_on": 3, "shifts_whose_sign_they_disagree_on": 0, "their_mean_span": "0.07 eV, or 3% of the shifts' mean size"}, "clean_face's_top_atoms'_binding_energies_in_r²SCAN_eV": ["O bonded to H and 2 Al, 0.0 Å deep: 535.89", "O bonded to 4 Al, 2.2 Å deep: 534.48"], "structure": {"about": "In Å, with z along the outward normal. The atoms with lines are numbered, and the rest of the species and the slab's nearest atoms follow.", "cell_ang": [[12.576, 0.0, 0.0], [-6.288, 10.891, 0.0], [0.0, 0.0, 21.0]], "atoms": ["O1 0.00 0.00 0.00", "C2 -0.12 -1.19 0.76", "H -0.61 -1.99 0.19", "H 0.86 -1.55 1.11", "H -0.73 -0.97 1.64", "H 0.58 -0.18 -0.79", "O 1.21 -0.19 -2.31", "H -1.22 -0.32 -1.45", "H -0.30 1.63 -1.43", "H 1.96 0.44 -2.32", "O -1.37 -0.62 -2.36", "H 0.90 -3.16 -1.52", "O -0.46 1.83 -2.36", "H -1.67 -2.67 -2.29", "O 0.47 -2.84 -2.32", "Al -0.21 0.34 -3.55", "Al 1.59 -1.72 -3.23", "H 3.32 -1.96 -1.47", "O -2.41 -3.30 -2.31", "H 2.38 2.70 -1.46", "H -0.31 -5.04 -1.46", "O 2.22 2.47 -2.37", "H -3.64 -1.56 -1.50"]}, "run_times": ["the ground state of a slab in VASP, in PBEsol and then r²SCAN and then HSE06, with its answer to a field (160 atoms): 1,408 s on 16 vCPUs (AMD EPYC).", "a core hole of a slab in VASP, in PBEsol and then r²SCAN and then HSE06, 2 runs (160 atoms): 1,666 to 1,678 s each on 16 vCPUs (AMD EPYC)."]}